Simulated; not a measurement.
{"formula": "La3Co4Al4", "space_group": "I-43m", "property": "Bader charges", "method": {"name": "r²SCAN, with Bader's analysis of the density", "program": "our DFT code", "known_error": "In our tests on over 100 crystals, our DFT code's and VASP's mean charges of an element differed by 0.01 e in the median, and by about 0.3 e at most, in perchlorates, where our DFT code's match a calculation with all the electrons."}, "notes": ["Sites are numbered by element in the order of the structure's list, and are given only where an element's atoms differ by 0.05 e or more.", "A range is over the atoms of one site, which the magnetic order or its distortion makes unlike.", "A Bader charge is not an oxidation state: in a salt it's usually smaller, and in an alloy it also counts how the atoms share the space.", "Our own script averages the atoms' charges, and gives any maximum of the density on a bond between two like atoms of a non-metal or metalloid to those atoms.", "Electrons between the atoms, as in an electride, count as an atom's unless the density has a maximum there.", "The remaining notes are on the crystal's structure and ground state.", "r²SCAN puts the magnetic metals Cr, Fe and Co too low in energy beside many of their compounds, so one that has been made can seem unstable, most of all where that element is among its competing phases.", "r²SCAN can give a metal moments that are too large, or that the real one lacks, and can choose the wrong order."], "caution": "The crystal's structure or ground state is in some doubt; see the notes after the results.", "structure": {"cell": {"a": 7.52}, "sites": [["La", "6b", 0, 0.5, 0.5], ["Co", "8c", 0.118, 0.118, 0.118], ["Al", "8c", 0.3024, 0.3024, 0.3024]], "relaxed_in": "r²SCAN", "starting_structure": "a calculated one from the Alexandria database"}, "values": {"mean_charges_e": {"La": 1.23, "Co": -1.59, "Al": 0.67}, "charges_of_unlike_sites_e": {"Co": {"from": -1.63, "to": -1.55}}, "mean_basin_volumes_Å3": {"La": 23.2, "Co": 20.8, "Al": 14.9}}, "ground_state": {"method": "r²SCAN", "program": "our DFT code", "energy_above_hull_meV_per_atom": 106, "magnetic_order": "antiferromagnetic"}, "notes_on_the_results": {"notes": ["The remaining notes are on the crystal's structure and ground state.", "In its magnetic order, a distortion strains the crystal by up to 1.2% and shifts atoms by up to 0.05 Å, which is averaged out in the structure that is given."]}, "run_times": {"this_property": ["Our DFT code, r²SCAN single point with Bader charges (22 atoms, 256 k-points, spin-polarised): 2.4 min on 16 vCPUs (AMD EPYC)."]}}